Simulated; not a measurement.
{"subject": "A step of wet etching: the Si–N bond of SiF₃–NHSiH₃, attacked in water by HF₂⁻, with no further water molecules", "context": "The cluster is a free molecule that stands for one site of silicon nitride, with no lattice to hold it. The etchant is met in buffered and dilute HF. Clusters and etchants are crossed systematically, so this needn't be a workable etch, and one step's rate isn't a film's etch rate.", "cluster_smiles": "F[Si:1](F)(F)[NH:2][SiH3]", "etchant_smiles": "[F-:3].F", "numbered_atoms": "1 is the centre, 2 leaves it, and 3 or an atom like it attacks. Protons on N, O, S and halogens are free to move, so the names are of the starting forms.", "total_charge": -1, "method": {"search": "A learned potential (OrbMol-v2), with a correction for the solvent that we fitted to DFT, searched at random for the complexes, intermediates and saddles, with protons passing directly or by way of the other molecules. It kept only paths on which the named etchant breaks the named bond, though a water may bind the centre too, and which leave the cluster's other bonds whole. So an attack by another of the molecules, on another bond or on a capping group may be faster. Most of that search ran on a quicker network that we taught to copy the potential, which then refined the lowest. All structures are closed shells, so no path by way of radicals, or of the solid's own electrons and holes, was searched.", "structures_and_vibrations": "B3LYP-D4 in PySCF, in a C-PCM continuum of water with SMD's radii (but at least 2 Å for metals), then converged the lowest candidates, followed each saddle downhill to both its ends by relaxations in short steps, and gave the vibrations, by differences of its forces. Its basis is def2-SVP on H to F, and def2-TZVP on heavier atoms without the main groups' f functions, with diffuse functions on N, chalcogens and halogens. Every structure, vibration and energy here is from DFT or beyond. ", "energies": "Final energies are single points by PySCF, in the def2-TZVPD basis with density fitting, in SMD's continuum of water at 25 °C, with SMD18's radii for Br and I and at least 2 Å for each metal. Elements past Kr have def2's scalar-relativistic core potentials, and there is no other relativity, no spin–orbit coupling and no counterpoise correction. The second continuum is C-PCM, with 1.2 times the van der Waals radii (1.32 Å for H, and at least 2.4 Å for metals) and no surface tensions. The values in a vacuum are on the same structures. There most ions with two or more negative charges don't bind their last electrons, which only the basis holds in. CCSD(T) is a composite estimate of its basis limit in a vacuum, with ωB97M-V's solvation energy added: Hartree–Fock in quadruple zeta, MP2's correlation extrapolated from triple and quadruple zeta (both by PySCF), and Psi4's DLPNO-CCSD(T) less its local MP2 in triple zeta, with its normal cut-offs, but for a tight one on pairs and looser ones on triples. The bases are jun-cc-pV(n+d)Z for H, B to F and Al to Cl, cc-pwCVnZ for the d block, and aug-cc-pwCVnZ less its highest diffuse shell for the heavier p block, with core potentials from Cu on. The d block's outer cores and the heavier p block's d shells are correlated, and other cores are frozen. On 14 small reactions of ours, the local approximation was 0.014 eV (0.6% of their mean size) from canonical CCSD(T) on average, and at most 0.04 eV (3%), and bound every complex a little too weakly.", "charges_and_bond_orders": "Charges, Wiberg's bond orders (both in intrinsic atomic orbitals) and frontier levels are ωB97M-V's in SMD. Atoms are numbered by their lines in that point's own structure, and angles are in degrees.", "free_energies": "A free energy adds to each method's energy the zero-point and thermal terms of a rigid rotor and harmonic oscillator, with Grimme's free-rotor entropy for soft modes, at 1 mol/L. Each state is the lowest arrangement that was found for it, with no symmetry number or entropy of conformers, so values are for one bond. Changes of conformer and of hydrogen bonds, the moves of protons away from an intermediate's centre or within the reactants' and products' complexes, and a metal's uptake of water are all taken to be fast.", "barriers_and_rates": "The barrier is the largest rise in free energy along the path, from the separate reactants, their complex, or any intermediate that is reached before that rise's top. B3LYP-D4, with estimated thermal terms, judges which minima off the path are so reached. But where such a minimum seemed deep enough to raise the barrier, and its way in lay within about 30 kJ/mol of that top, ωB97M-V at 25 °C settles it for all methods. Every method's barrier is along the path that is lowest by ωB97M-V, which needn't be its own lowest. Rates are Eyring's, with no tunnelling or recrossing. The continuum is that of pure water at 25 °C at every temperature, which is a rough stand-in for a hot or concentrated bath, and its own entropy is counted in the energy. Bringing molecules together costs a gas's entropy here, so a barrier from the separate reactants probably grows too fast with temperature, by roughly 15 kJ/mol in 100 K, and these rates give no reliable activation energy."}, "known_errors": "These calculations missed their check against measurements, in every method. On 31 measured rates of molecules in water, ωB97M-V's barriers are 13 kJ/mol (17%) off on average, which is over a hundredfold in rate. It orders 49 of 53 clearly different pairs of molecules' rates rightly, but its differences are about as far off as the measured ones are large. Against 19 etch rates of Si, Ge and their compounds, each taken as one site's barrier, it's 27 kJ/mol (30%) off, and orders only 16 of 21 clear pairs rightly, so it doesn't predict selectivities. Its 22 activation energies are 30 kJ/mol (51%) too low on average. No molecule tested an oxidation, fluoride's attack on Si, or any bond of Si or Ge but Si–O, and nothing tested HfO₂, ZrO₂, a low-k film or any III–V compound but AlN. For Si–N bonds, ωB97M-V's barriers are 38 kJ/mol (40%) too low on average against six etch rates of silicon nitride, and they wrongly make it faster than silica in dilute HF. The continuum alone hydrates a small ion too weakly, so with few waters the separate reactants lie too high, by tens of kJ/mol where there are none, and the levels above them are too low. The barrier can still be much higher, with so little water to carry a proton or hydrate the group that leaves. In our own tests, three new searches in place of the one, with an earlier and less thorough way of following them up, moved 102 barriers by 4 kJ/mol (6%) on average, 13 of them by over 10, and by at most 26. Converging and vibrating the structures again in a triple-zeta basis on every atom moved 21 smaller cases' barriers by 1.2 kJ/mol (1.4%) on average, and by at most 4. The forces leave out the grid's response. Adding it, on a finer grid, moved 34 structures' free energies by 0.3 kJ/mol on average (0.4% of a typical barrier), and by at most 3.", "separate_reactants": {"about": "The zero of every level is the cluster alone at 1 mol/L, and the etchant together with its waters at 1 mol/L, each in the continuum.", "cluster": {"centre": "Si2", "centre's_charge": 2.09, "centre's_neighbours": [{"atoms": "Si2–N5", "group": "NH(Si), which leaves", "length_ang": 1.665, "bond_order": 0.86, "charge": -1.22, "hydrogen_bonds_accepted": 0}, {"atoms": "Si2–F1", "group": "F", "length_ang": 1.595, "bond_order": 0.65, "charge": -0.57, "hydrogen_bonds_accepted": 0, "angle_from_the_leaving_atom": 115}, {"atoms": "Si2–F3", "group": "F", "length_ang": 1.59, "bond_order": 0.65, "charge": -0.57, "hydrogen_bonds_accepted": 0, "angle_from_the_leaving_atom": 111}, {"atoms": "Si2–F4", "group": "F", "length_ang": 1.592, "bond_order": 0.65, "charge": -0.57, "hydrogen_bonds_accepted": 0, "angle_from_the_leaving_atom": 113}], "highest_filled_eV": -10.574, "lowest_empty_eV": 0.729, "imaginary_modes_counted_as_real_per_cm": ["52i"]}, "etchant_with_its_waters": {"molecules": "HF₂⁻", "highest_filled_eV": -11.583}}, "mechanism": "associative: the centre takes a new group, and the bond breaks afterwards", "lowest_path_found": [{"point": "the reactants' complex", "molecules": "Si₂H₄NF₃ + HF₂⁻", "free_energy_at_25_C_kJ_per_mol": {"ωB97M-V": 10.6, "PBE0-D3(BJ)": 10.0, "r²SCAN-D4": 6.3, "LC-ωPBE-D3(BJ)": 14.5, "CCSD(T)": 10.8, "ωB97M-V in C-PCM": 10.9}, "energy_without_thermal_terms_by_ωB97M-V_kJ_per_mol": -24.0, "centre": "Si2", "centre's_charge": 2.07, "centre's_neighbours": [{"atoms": "Si2–N5", "group": "NH(Si), which leaves", "length_ang": 1.658, "bond_order": 0.88, "charge": -1.24, "hydrogen_bonds_accepted": 0}, {"atoms": "Si2–F1", "group": "F", "length_ang": 1.594, "bond_order": 0.65, "charge": -0.57, "hydrogen_bonds_accepted": 0, "angle_from_the_leaving_atom": 112}, {"atoms": "Si2–F3", "group": "F", "length_ang": 1.598, "bond_order": 0.64, "charge": -0.57, "hydrogen_bonds_accepted": 0, "angle_from_the_leaving_atom": 115}, {"atoms": "Si2–F4", "group": "F", "length_ang": 1.596, "bond_order": 0.65, "charge": -0.57, "hydrogen_bonds_accepted": 0, "angle_from_the_leaving_atom": 114}]}, {"point": "saddle 1", "what": "Between the two ends of its descents, Si2–F8 forms.", "unstable_mode_per_cm": "41i", "that_mode_mostly_changes": ["Si2–F8"], "free_energy_at_25_C_kJ_per_mol": {"ωB97M-V": 14.9, "PBE0-D3(BJ)": 17.0, "r²SCAN-D4": 11.7, "LC-ωPBE-D3(BJ)": 20.0, "CCSD(T)": 16.0, "ωB97M-V in C-PCM": 15.6}, "energy_without_thermal_terms_by_ωB97M-V_kJ_per_mol": -23.1, "centre": "Si2", "centre's_charge": 2.07, "centre's_neighbours": [{"atoms": "Si2–N5", "group": "NH(Si), which leaves", "length_ang": 1.662, "bond_order": 0.86, "charge": -1.23, "hydrogen_bonds_accepted": 0}, {"atoms": "Si2–F1", "group": "F", "length_ang": 1.595, "bond_order": 0.65, "charge": -0.57, "hydrogen_bonds_accepted": 0, "angle_from_the_leaving_atom": 116}, {"atoms": "Si2–F3", "group": "F", "length_ang": 1.596, "bond_order": 0.65, "charge": -0.57, "hydrogen_bonds_accepted": 0, "angle_from_the_leaving_atom": 116}, {"atoms": "Si2–F4", "group": "F", "length_ang": 1.597, "bond_order": 0.64, "charge": -0.58, "hydrogen_bonds_accepted": 0, "angle_from_the_leaving_atom": 110}, {"atoms": "Si2–F8", "group": "F", "length_ang": 3.011, "bond_order": 0.04, "charge": -0.69, "hydrogen_bonds_accepted": 2, "angle_from_the_leaving_atom": 64}]}, {"point": "intermediate 1", "what": "an adduct", "molecules": "Si₂H₄NF₄⁻ + HF", "free_energy_at_25_C_kJ_per_mol": {"ωB97M-V": -35.6, "PBE0-D3(BJ)": -26.6, "r²SCAN-D4": -34.5, "LC-ωPBE-D3(BJ)": -25.9, "CCSD(T)": -37.3, "ωB97M-V in C-PCM": -35.0}, "energy_without_thermal_terms_by_ωB97M-V_kJ_per_mol": -84.9, "centre": "Si2", "centre's_charge": 2.0, "centre's_neighbours": [{"atoms": "Si2–N5", "group": "NH(Si), which leaves", "length_ang": 1.71, "bond_order": 0.79, "charge": -1.2, "hydrogen_bonds_accepted": 0}, {"atoms": "Si2–F1", "group": "F", "length_ang": 1.637, "bond_order": 0.59, "charge": -0.6, "hydrogen_bonds_accepted": 0, "angle_from_the_leaving_atom": 124}, {"atoms": "Si2–F3", "group": "F", "length_ang": 1.637, "bond_order": 0.59, "charge": -0.6, "hydrogen_bonds_accepted": 0, "angle_from_the_leaving_atom": 124}, {"atoms": "Si2–F4", "group": "F", "length_ang": 1.684, "bond_order": 0.53, "charge": -0.65, "hydrogen_bonds_accepted": 0, "angle_from_the_leaving_atom": 94}, {"atoms": "Si2–F7", "group": "F", "length_ang": 1.772, "bond_order": 0.42, "charge": -0.58, "hydrogen_bonds_accepted": 1, "angle_from_the_leaving_atom": 88}]}, {"point": "saddle 2", "what": "Between the two ends of its descents, Si2–F8 forms and H9 moves from F8 to N5.", "unstable_mode_per_cm": "160i", "that_mode_mostly_changes": ["Si2–F8", "F8–H9"], "free_energy_at_25_C_kJ_per_mol": {"ωB97M-V": 3.7, "PBE0-D3(BJ)": 11.7, "r²SCAN-D4": -2.0, "LC-ωPBE-D3(BJ)": 9.7, "CCSD(T)": 8.3, "ωB97M-V in C-PCM": 7.5}, "energy_without_thermal_terms_by_ωB97M-V_kJ_per_mol": -50.8, "centre": "Si2", "centre's_charge": 2.03, "centre's_neighbours": [{"atoms": "Si2–N5", "group": "NH₂(Si), which leaves", "length_ang": 1.854, "bond_order": 0.53, "charge": -1.01, "hydrogen_bonds_accepted": 0}, {"atoms": "Si2–F1", "group": "F", "length_ang": 1.627, "bond_order": 0.59, "charge": -0.6, "hydrogen_bonds_accepted": 0, "angle_from_the_leaving_atom": 107}, {"atoms": "Si2–F3", "group": "F", "length_ang": 1.643, "bond_order": 0.6, "charge": -0.6, "hydrogen_bonds_accepted": 0, "angle_from_the_leaving_atom": 147}, {"atoms": "Si2–F4", "group": "F", "length_ang": 1.675, "bond_order": 0.53, "charge": -0.62, "hydrogen_bonds_accepted": 0, "angle_from_the_leaving_atom": 87}, {"atoms": "Si2–F7", "group": "F", "length_ang": 1.668, "bond_order": 0.55, "charge": -0.63, "hydrogen_bonds_accepted": 0, "angle_from_the_leaving_atom": 88}, {"atoms": "Si2–F8", "group": "F", "length_ang": 2.677, "bond_order": 0.09, "charge": -0.78, "hydrogen_bonds_accepted": 1, "angle_from_the_leaving_atom": 62}], "other_changing_bonds": [{"atoms": "N5–H9", "length_ang": 1.114, "bond_order": 0.63}, {"atoms": "F8–H9", "length_ang": 1.406, "bond_order": 0.2}]}, {"point": "intermediate 2", "what": "an adduct", "molecules": "Si₂H₅NF₅⁻", "free_energy_at_25_C_kJ_per_mol": {"ωB97M-V": -104.6, "PBE0-D3(BJ)": -88.2, "r²SCAN-D4": -104.4, "LC-ωPBE-D3(BJ)": -94.9, "CCSD(T)": -101.1, "ωB97M-V in C-PCM": -98.7}, "energy_without_thermal_terms_by_ωB97M-V_kJ_per_mol": -169.2, "centre": "Si2", "centre's_charge": 2.0, "centre's_neighbours": [{"atoms": "Si2–N5", "group": "NH₂(Si), which leaves", "length_ang": 1.984, "bond_order": 0.4, "charge": -0.94, "hydrogen_bonds_accepted": 0}, {"atoms": "Si2–F1", "group": "F", "length_ang": 1.698, "bond_order": 0.5, "charge": -0.66, "hydrogen_bonds_accepted": 0, "angle_from_the_leaving_atom": 87}, {"atoms": "Si2–F3", "group": "F", "length_ang": 1.682, "bond_order": 0.54, "charge": -0.64, "hydrogen_bonds_accepted": 0, "angle_from_the_leaving_atom": 180}, {"atoms": "Si2–F4", "group": "F", "length_ang": 1.706, "bond_order": 0.49, "charge": -0.64, "hydrogen_bonds_accepted": 0, "angle_from_the_leaving_atom": 88}, {"atoms": "Si2–F7", "group": "F", "length_ang": 1.697, "bond_order": 0.51, "charge": -0.66, "hydrogen_bonds_accepted": 0, "angle_from_the_leaving_atom": 87}, {"atoms": "Si2–F8", "group": "F", "length_ang": 1.698, "bond_order": 0.5, "charge": -0.66, "hydrogen_bonds_accepted": 0, "angle_from_the_leaving_atom": 87}]}, {"point": "held point 1", "what": "No lower saddle was found for this part, in which Si2–N5 breaks. In its place this is the structure relaxed with Si2–N5 held apart, from which DFT falls to the bonded side when it's let go.", "force_left_on_that_bond_eV_per_ang": 0.07, "free_energy_at_25_C_kJ_per_mol": {"ωB97M-V": -70.1, "PBE0-D3(BJ)": -56.5, "r²SCAN-D4": -71.6, "LC-ωPBE-D3(BJ)": -57.2, "CCSD(T)": -71.6, "ωB97M-V in C-PCM": -69.1}, "energy_without_thermal_terms_by_ωB97M-V_kJ_per_mol": -115.6, "centre": "Si2", "centre's_charge": 2.09, "centre's_neighbours": [{"atoms": "Si2–N5", "group": "NH₂(Si), which leaves", "length_ang": 3.418, "bond_order": 0.03, "charge": -1.03, "hydrogen_bonds_accepted": 0}, {"atoms": "Si2–F1", "group": "F", "length_ang": 1.642, "bond_order": 0.59, "charge": -0.61, "hydrogen_bonds_accepted": 0, "angle_from_the_leaving_atom": 69}, {"atoms": "Si2–F3", "group": "F", "length_ang": 1.629, "bond_order": 0.59, "charge": -0.61, "hydrogen_bonds_accepted": 0, "angle_from_the_leaving_atom": 179}, {"atoms": "Si2–F4", "group": "F", "length_ang": 1.676, "bond_order": 0.54, "charge": -0.64, "hydrogen_bonds_accepted": 0, "angle_from_the_leaving_atom": 88}, {"atoms": "Si2–F7", "group": "F", "length_ang": 1.677, "bond_order": 0.54, "charge": -0.64, "hydrogen_bonds_accepted": 0, "angle_from_the_leaving_atom": 85}, {"atoms": "Si2–F8", "group": "F", "length_ang": 1.642, "bond_order": 0.59, "charge": -0.61, "hydrogen_bonds_accepted": 0, "angle_from_the_leaving_atom": 70}]}, {"point": "the products' complex", "molecules": "SiF₅⁻ + SiH₅N", "free_energy_at_25_C_kJ_per_mol": {"ωB97M-V": -79.4, "PBE0-D3(BJ)": -66.9, "r²SCAN-D4": -81.1, "LC-ωPBE-D3(BJ)": -66.0, "CCSD(T)": -83.0, "ωB97M-V in C-PCM": -78.0}, "energy_without_thermal_terms_by_ωB97M-V_kJ_per_mol": -125.3, "centre": "Si2", "centre's_charge": 2.1, "centre's_neighbours": [{"atoms": "Si2–N5", "group": "NH₂(Si), which leaves", "length_ang": 3.924, "bond_order": 0, "charge": -1.05, "hydrogen_bonds_accepted": 0}, {"atoms": "Si2–F1", "group": "F", "length_ang": 1.632, "bond_order": 0.6, "charge": -0.6, "hydrogen_bonds_accepted": 0}, {"atoms": "Si2–F3", "group": "F", "length_ang": 1.631, "bond_order": 0.6, "charge": -0.6, "hydrogen_bonds_accepted": 0}, {"atoms": "Si2–F4", "group": "F", "length_ang": 1.685, "bond_order": 0.53, "charge": -0.63, "hydrogen_bonds_accepted": 1}, {"atoms": "Si2–F7", "group": "F", "length_ang": 1.676, "bond_order": 0.54, "charge": -0.64, "hydrogen_bonds_accepted": 0}, {"atoms": "Si2–F8", "group": "F", "length_ang": 1.63, "bond_order": 0.6, "charge": -0.6, "hydrogen_bonds_accepted": 0}]}], "barrier": {"at_25_C_kJ_per_mol": {"ωB97M-V": 39.3, "PBE0-D3(BJ)": 38.4, "r²SCAN-D4": 32.7, "LC-ωPBE-D3(BJ)": 37.7, "CCSD(T)": 45.7, "ωB97M-V in C-PCM": 42.4}, "range_over_the_methods_kJ_per_mol": 13.0, "that_range_as_percent_of_ωB97M-V's_barrier": 33, "by_ωB97M-V_it_runs": "from intermediate 1 to saddle 2", "its_parts_by_ωB97M-V_kJ_per_mol": {"energy_in_a_vacuum": 98.0, "the_continuum": -64.0, "zero_point_energy": 0.9, "thermal_enthalpy": -3.2, "minus_T_times_entropy": 7.7}, "the_same_rise_by_the_structures'_B3LYP-D4_kJ_per_mol": 39.7}, "rates": [{"celsius": 25, "barrier_by_ωB97M-V_kJ_per_mol": 39.3, "log10_of_the_rate_per_second_with_1_mol_per_L_of_etchant": {"ωB97M-V": 5.9, "PBE0-D3(BJ)": 6.1, "r²SCAN-D4": 7.1, "LC-ωPBE-D3(BJ)": 6.2, "CCSD(T)": 4.8, "ωB97M-V in C-PCM": 5.4}}, {"celsius": 80, "barrier_by_ωB97M-V_kJ_per_mol": 40.5, "log10_of_the_rate_per_second_with_1_mol_per_L_of_etchant": {"ωB97M-V": 6.9, "PBE0-D3(BJ)": 7.0, "r²SCAN-D4": 7.9, "LC-ωPBE-D3(BJ)": 7.4, "CCSD(T)": 5.9, "ωB97M-V in C-PCM": 6.4}}], "net_reaction": {"about": "That bond's reaction with the neutral reagent, between separate molecules in the continuum with no explicit water, each at 1 mol/L but for water, which is pure. Against eight measured equilibria, ωB97M-V's net reactions are 28 kJ/mol (109%) too favourable for the four in which HF replaces a borate's OH, and 6 (47%) off on average for the rest. Against the NBS tables (Wagman et al., J. Phys. Chem. Ref. Data 11, Suppl. 2, 1982), ωB97M-V in SMD hydrates a lone HF 14 kJ/mol (43%) too weakly, and a water 4 kJ/mol (16%) too strongly, which by itself makes the side with HF too high.", "smiles": "F + F[Si](F)(F)N[SiH3] >> F[Si](F)(F)F + N[SiH3]", "free_energy_at_25_C_kJ_per_mol": {"ωB97M-V": -42.2, "PBE0-D3(BJ)": -39.2, "r²SCAN-D4": -49.1, "LC-ωPBE-D3(BJ)": -36.0, "CCSD(T)": -45.0, "ωB97M-V in C-PCM": -45.2}, "energy_without_thermal_terms_by_ωB97M-V_kJ_per_mol": -36.1}, "starts_in_the_search": 12779, "series": ["Si–NHSiH₃, with NH₂ or F on the centre, in which what changes is the number of F groups on the centre", "Si–NHSiH₃, with OH or F on the centre, in which what changes is the number of F groups on the centre", "SiF–NHSiH₃, with F or NHSiH₃ on the centre, in which what changes is the number of NHSiH₃ groups on the centre", "SiF₃ bound to N, in which what changes is the group that leaves", "SiF₃ bound to SiH₃ through a bridge, in which what changes is the bridge", "SiF₃–NHSiH₃ with each etchant"], "structures_ang": {"the separate cluster": ["F -2.493 -0.786 0.443", "Si -0.960 -1.150 0.191", "F -0.866 -1.523 -1.352", "F -0.737 -2.488 1.025", "N 0.131 0.044 0.590", "Si 0.981 1.204 -0.412", "H 0.312 0.137 1.595", "H 0.671 2.580 0.040", "H 0.517 0.998 -1.800", "H 2.444 0.985 -0.320"], "the reactants' complex": ["F 1.782 -1.766 1.033", "Si 0.409 -1.377 0.324", "F -0.733 -2.018 1.239", "F 0.337 -2.234 -1.021", "N 0.284 0.258 0.081", "Si 1.250 1.594 0.641", "F -2.957 -1.306 -1.352", "F -1.924 0.749 -1.450", "H -0.542 0.525 -0.507", "H 0.402 2.561 1.380", "H 2.302 1.061 1.535", "H 1.878 2.303 -0.500", "H -2.487 -0.350 -1.404"], "saddle 1": ["F 1.031 -0.397 -2.288", "Si 0.826 0.524 -1.001", "F -0.098 1.720 -1.512", "F 2.253 1.188 -0.736", "N 0.294 -0.261 0.364", "Si 0.948 -0.450 1.965", "F -3.486 0.727 -1.565", "F -1.847 -0.842 -1.247", "H -0.630 -0.683 0.170", "H 2.298 0.155 1.981", "H 1.031 -1.889 2.314", "H 0.088 0.224 2.970", "H -2.707 -0.014 -1.414"], "intermediate 1": ["F -0.540 2.143 -0.857", "Si -1.034 0.655 -0.386", "F -1.851 -0.126 -1.570", "F -2.466 1.291 0.232", "N -0.586 -0.075 1.094", "Si 0.822 -1.015 1.467", "F 0.458 0.017 -1.097", "F 1.592 0.591 -3.210", "H -1.242 0.060 1.862", "H 0.926 -2.253 0.654", "H 0.701 -1.409 2.895", "H 2.087 -0.256 1.303", "H 1.132 0.379 -2.388"], "saddle 2": ["F -0.073 -0.662 -2.310", "Si 0.277 -1.132 -0.792", "F 0.269 -2.775 -0.813", "F -1.307 -1.155 -0.248", "N 0.485 0.411 0.213", "Si -0.878 1.556 0.453", "F 1.934 -1.151 -0.983", "F 0.859 -1.404 1.807", "H 0.703 -0.180 1.132", "H -0.267 2.837 0.874", "H -1.606 1.734 -0.819", "H -1.753 1.028 1.517", "H 1.356 0.893 -0.033"], "intermediate 2": ["F 0.016 -0.953 -1.961", "Si 0.320 -1.335 -0.334", "F 0.127 -2.984 -0.605", "F -1.338 -1.131 0.008", "N 0.560 0.608 -0.015", "Si -0.879 1.556 0.509", "F 1.986 -1.400 -0.654", "F 0.621 -1.562 1.321", "H 1.313 0.709 0.676", "H -0.418 2.950 0.715", "H -1.884 1.525 -0.568", "H -1.368 1.009 1.787", "H 0.945 1.010 -0.878"], "held point 1": ["F 0.099 -1.089 -1.867", "Si 0.231 -1.968 -0.486", "F 0.016 -3.552 -0.796", "F -1.396 -1.685 -0.199", "N 0.767 1.349 0.140", "Si -0.824 1.837 0.580", "F 1.889 -2.029 -0.731", "F 0.515 -1.730 1.113", "H 1.492 1.298 0.855", "H -0.978 3.277 0.945", "H -1.727 1.582 -0.569", "H -1.249 1.043 1.758", "H 1.164 1.667 -0.743"], "the products' complex": ["F 0.178 1.223 1.227", "Si 1.206 0.088 1.791", "F 2.573 0.524 2.566", "F 2.031 0.126 0.322", "N -0.053 -0.292 -1.906", "Si -1.648 -0.064 -1.295", "F 0.379 0.057 3.248", "F 0.881 -1.494 1.561", "H 0.743 -0.082 -1.303", "H -2.058 1.347 -1.034", "H -2.599 -0.615 -2.295", "H -1.781 -0.808 -0.018", "H 0.146 -0.010 -2.865"]}, "run_times": ["search by a learned potential (OrbMol-v2) plus a model of solvation (13 atoms): 887 s on 16 vCPUs (AMD EPYC).", "convergence of saddles, with the descents to their ends, by B3LYP-D4 in C-PCM water, in PySCF, 3 runs (13 atoms): 172 to 407 s each on 4 vCPUs (AMD EPYC).", "relaxation of the lowest candidates by B3LYP-D4 in C-PCM water, in PySCF, 11 runs (2 to 13 atoms): 12 to 362 s each on 4 vCPUs (AMD EPYC, Intel Xeon).", "vibrations by B3LYP-D4 in C-PCM water, in PySCF, 7 runs (13 atoms): 99 to 196 s each on 16 vCPUs (AMD EPYC, Intel Xeon).", "search by a learned potential (OrbMol-v2) plus a model of solvation, 5 runs (2 to 10 atoms): 11 to 213 s each on 4 vCPUs (AMD EPYC, Intel Xeon).", "vibrations by B3LYP-D4 in C-PCM water, in PySCF, 5 runs (2 to 10 atoms): 6 to 110 s each on 4 vCPUs (AMD EPYC).", "def2-TZVPD single points in PySCF, in four functionals in SMD water, and in ωB97M-V also in C-PCM and a vacuum, 12 runs (2 to 13 atoms): 11 to 240 s each on 4 vCPUs (AMD EPYC, Intel Xeon)."]}